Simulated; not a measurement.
{"title": "Selective deposition: a molecule's loss from a full layer of Si(nPr)(OMe)₃ [trimethoxy(propyl)silane] on amorphous WO₃ with 4.1 OH per nm² (a model of tungsten's native oxide), by H₂O [water]", "notation": "A star marks what is bound to the surface. Where an atom or a bond is called the face's, it may be the layer's.", "scope": "Only a few sorts of loss were searched, and “the by-product” is whatever leaves the layer. No other isomer of what leaves was searched.", "series": [{"series": "Selective deposition: a molecule's loss from a layer of Si(nPr)(OMe)₃ [trimethoxy(propyl)silane] on each surface, by H₂O [water]", "what_changes": "the surface"}, {"series": "Selective deposition: a molecule's loss from a layer of each inhibitor on amorphous WO₃ with 4.1 OH per nm² (a model of tungsten's native oxide), by H₂O [water]", "what_changes": "the inhibitor"}, {"series": "Selective deposition: a molecule's loss from a layer of Si(nPr)(OMe)₃ [trimethoxy(propyl)silane] on amorphous WO₃ with 4.1 OH per nm² (a model of tungsten's native oxide), by each co-reactant", "what_changes": "the co-reactant"}], "method": {"slab": "The slab is a free film of fixed area, which a learned potential quenched from the melt, gave three split water molecules on top, and annealed. r²SCAN+rVV10 then relaxed it, and found no lower form in three anneals of 2 ps from 700 K. Its lower part is held, and its back is bare. It carries a layer of SiC₅H₁₃O₂ from Si(nPr)(OMe)₃, held by Si–O bonds, in place of some of the face's H (Si(nPr)(OMe)₃ + H* → SiC₅H₁₃O₂* + CH₄O), with 3 in the cell, or 2.0 per nm². Learned potentials proposed that packing, and it's full by our own criterion. For each sort of loss up to three molecules were tried, from the half that the potential finds better held (or the nearest pairs, for a disulfide), and the easiest is given. A weaker one may go sooner, and the last ones later. For this record DFT relaxed all but the 41 held atoms of the slab's 165 (W₂₄Si₃C₁₅H₄₂O₈₁), in a periodic cell of 13.00 by 13.00 Å at 120° (1.46 nm²) that is 32.5 Å high.", "dft": "Plane-wave PAW DFT, with a cutoff of 540 eV (around which the plane waves fade out), the Γ point alone, Gaussian smearing of 0.01 eV and a dipole correction. Each gas is one molecule in a box, at the same cutoff. Structures were converged on r²SCAN+rVV10's own forces, to 0.03 eV/Å unless a doubt says otherwise, by our optimiser, in which a learned potential only chooses the next point. Each energy is then a single point with a search for lower electronic states, magnetic ones included. The values in HSE06-D3(BJ), optB88-vdW, rev-vdW-DF2 and ωB97M-V are such single points on r²SCAN+rVV10's structures, and not those methods' own minima or saddles.", "search_for_poses": "The bound state is the lowest unreacted one that the searches for reactions met, so only places near the reacting sites were tried.", "search_for_reactions": "The sorts of reaction were chosen by rule, from the molecule's groups and the face's sites. Each was searched with the potential PET-MAD (PET-MAD-S 1.6, learned from r²SCAN without spin), with D3(BJ) added, from many docked starts at a few sites of each kind, by climbing from half-made bonds and by driving them. DFT followed the likeliest paths of the likeliest sorts, going by their tops and by how firmly their products are held. A product is its own path's, and a lower one may lie at another site. A saddle has a negative curvature in DFT, and was followed down on both sides. No barrier was searched for between the gas, the bound state and a path's own start. A lower path, or another reaction altogether, may exist.", "warnings": "The optimiser's points go through the program's interface for dynamics, which can warn of a trajectory's energy whenever the search jumps to an unrelated structure. A real change of electronic state at a given structure shows against its single point, and is then listed as a doubt.", "states": "All of these are r²SCAN+rVV10's, unless a key names another method. An atom's number is its place in the cell, and a bonded neighbour is any atom within about 1.3 times the sum of the covalent radii, which at a saddle can be a mere contact. Energies count from the surface before the step, with any arriving gas far away. An imaginary wavenumber is from DFT's curvature along a direction that the optimiser's model gave, so its size is a lower limit. A slab's gap and edges are those of the whole thin slab at its k-points, surface states and underside included, so they aren't the material's own. Where a molecule has no bound empty level, its LUMO is a state of its box. The dipole is the whole cell's, and is positive where its positive end is on top. Lists of vibrations hold the other atoms still, and so can give a smaller imaginary one. Positions are those of the molecule and the atoms that hold it, with the vacuum along +z."}, "known_errors": ["This method's transition states missed our check against measurements: r²SCAN+rVV10 put 18 of 19, mostly of small molecules on silicon and metals, lower against the gas than experiments do, and was off by 0.38 eV on average (76% of their mean size, or 3.7 decades in a rate at 250 °C), and rev-vdW-DF2 by 0.30 eV (59%). A second check judged r²SCAN+rVV10's mean errors by pass marks that we fixed beforehand. Its measurements are mostly of small molecules, and its desorptions mostly of weakly bound ones, near 200 K. The 55 free-energy barriers to desorption from metals were 22% off, mostly too high, which passes, but is no better than guessing one value for all (rev-vdW-DF2 was 30% off, mostly too low, and misses). Without Au and Ag r²SCAN+rVV10's error is 32%, which would miss. The 31 on bare oxides and graphite were 18% off, which passes (rev-vdW-DF2 was 29% off, and misses). The 20 prefactors of desorption were 1.5 decades off, mostly too high, which only just passes, but is no better than guessing one value for all. The 16 free-energy barriers to a first reaction on metals were 26% off, mostly too low, which misses (rev-vdW-DF2 was 26% off, mostly too low, and misses). The 14 free-energy barriers to a layer's decomposition on metals were 51% off, mostly too high, which misses, and is no better than guessing one value for all (rev-vdW-DF2 was 50% off, and misses). The worst was four times too high, in a perfect layer that left its fragments no free site, and 3 more layers gave no value. The 10 chances that a precursor reacts at a collision were 4.2 decades off, too high in 8, which misses, and is no better than guessing one value for all (rev-vdW-DF2 was 4.0 decades off, too high in 8, and misses). About half of those references are our estimates from the dose that saturates a face, whereas the calculation is for its best site. The 12 chances that H₂ or CH₄ reacts at a collision with a metal were 1.6 decades off, too high in 12, which passes (rev-vdW-DF2 was 1.0 decades off, too high in 10, and passes). The 43 full layers' densities were 27% off, which misses. On metals the outcome was right for 42 of 43 molecules that react on heating, and 18 of 27 that leave whole, which misses. Another 5 of its slowest cases hadn't ended. No rate was checked for a precursor of Mo, Ru or Hf, on a native oxide, or for any precursor on a layer.", "Outside the rates, energies are electronic ones, extrapolated to no smearing, with no zero-point, thermal or entropy terms and no spin–orbit coupling. They hold for this slab and coverage, and the slab's size wasn't varied for this case.", "The layer is one small, perfect patch, and its neighbours' rearranging adds noise to every energy. A molecule beside a gap, a step or an earlier loss may go much sooner. One that has made further bonds to the face or to its neighbours, which this layer leaves out, may go much later.", "These are calculated steps on ideal slabs, and no forecast of whether or where a film grows, even where the methods agree. A rule that we built on such steps called 22 of 50 published cases of selective deposition rightly (44%), where always saying “no selectivity” gets 25."], "doubts": ["This is one patch of 1.5 nm² of one glass, whose sites differ from each other and from other patches'. All of its W is W(VI), where a real native oxide has lower oxides and the metal beneath it, which can take or give electrons.", "Some of these results are doubtful; see the notes after them."], "binding": {"value": {"quantity": "adsorption energy, which is negative where it binds. With its sign turned it's the barrier to desorption, if none lies in the way of adsorption", "eV": {"r²SCAN+rVV10": -0.37, "HSE06-D3(BJ)": -0.3, "optB88-vdW": -0.35, "rev-vdW-DF2": -0.3, "ωB97M-V": -0.32}, "agreement": "The slab's 5 methods with dispersion agree on the sign, and span 0.07 eV, or 19% of r²SCAN+rVV10's value."}, "held_by": "1 hydrogen bond between its H and the face's O", "shortest_distances_Å": {"its H to the face's O": 1.9}, "states": {"the surface alone": {"bonded_neighbours_Å": {"O55": "W17 1.70", "O120": "C119 1.42, Si103 1.62"}, "bader_charges_e": {"O55": -0.87, "O120": -1.42}, "gap_eV": {"r²SCAN+rVV10": 2.06, "HSE06-D3(BJ)": 3.1}, "band_edges_from_the_vacuum_eV": {"r²SCAN+rVV10": {"highest_filled": -6.5, "lowest_empty": -4.43}, "HSE06-D3(BJ)": {"highest_filled": -7.31, "lowest_empty": -4.21}}, "dipole_e_Å": 1.11}, "the free molecule": {"bonded_neighbours_Å": {"O166": "H167 0.96, H168 0.96", "H167": "O166 0.96", "H168": "O166 0.96"}, "bader_charges_e": {"O166": -1.13, "H167": 0.57, "H168": 0.57}, "homo_lumo_gap_eV": {"r²SCAN+rVV10": 7.22, "HSE06-D3(BJ)": 7.97}}, "the bound molecule": {"bonded_neighbours_Å": {"O55": "W17 1.71", "O120": "C119 1.43, Si103 1.63", "O166": "H167 0.96, H168 0.97", "H167": "O166 0.96", "H168": "O166 0.97"}, "bader_charges_e": {"O55": -0.9, "O120": -1.42, "O166": -1.18, "H167": 0.57, "H168": 0.6, "sum over the atoms from the gas": -0.01}, "gap_eV": {"r²SCAN+rVV10": 2.13, "HSE06-D3(BJ)": 3.15}, "dipole_e_Å": 0.95}}, "vibrations": {"method": "r²SCAN+rVV10, harmonic, with imaginary wavenumbers written as negative", "moving_atoms": "H2O2", "zero_point_energy_less_the_reactants_eV": 0.08, "wavenumbers_per_cm": [3831, 3682, 1663, 953, 552, 351, 275, 246, 234, 141, 90, 57]}, "positions_Å": "W17 11.86 0.48 15.66; O55 11.53 0.88 17.29; Si103 11.10 4.70 17.84; C119 13.14 3.21 18.79; O120 11.79 3.67 18.89; O166 11.32 0.83 20.14; H167 11.14 1.76 20.32; H168 11.37 0.81 19.17"}, "notes_on_the_binding": ["HSE06-D3(BJ)'s values are less sure, since the program warned of the surface alone and the bound molecule (dispersion reference change)."], "reactions": [{"sort": "the group's removal with the co-reactant", "equation": "C₅H₁₃O₂Si* + H₂O → C₅H₁₄O₃Si + H*", "reacting_bonds": {"where_the_path's_search_began": "with its hydrogen going to an O atom bonded to one Si and one W, for the second molecule that was tried", "bonds_to_form": ["Si124–O166", "H167–O97"], "bonds_to_break": ["O166–H167", "Si124–O97"]}, "outcome": "One saddle was found on the path.", "values": [{"quantity": "barrier, from the bound molecule to the highest saddle", "eV": {"r²SCAN+rVV10": 0.91, "HSE06-D3(BJ)": 1.06, "optB88-vdW": 0.99, "rev-vdW-DF2": 0.94, "ωB97M-V": 0.97}, "agreement": "The slab's 5 methods with dispersion span 0.15 eV, or 16% of r²SCAN+rVV10's value."}, {"quantity": "energy of the highest saddle, from the reactants apart", "eV": {"r²SCAN+rVV10": 0.53, "HSE06-D3(BJ)": 0.76, "optB88-vdW": 0.64, "rev-vdW-DF2": 0.64, "ωB97M-V": 0.65}, "agreement": "The slab's 5 methods with dispersion agree on the sign, and span 0.23 eV, or 43% of r²SCAN+rVV10's value."}, {"quantity": "reaction energy with all the products on the surface, from the reactants apart", "eV": {"r²SCAN+rVV10": -0.25, "HSE06-D3(BJ)": -0.1, "optB88-vdW": -0.18, "rev-vdW-DF2": -0.21, "ωB97M-V": -0.14}, "agreement": "The slab's 5 methods with dispersion agree on the sign, and span 0.15 eV, or 60% of r²SCAN+rVV10's value."}, {"quantity": "reaction energy with the by-product in the gas, from the reactants apart", "eV": {"r²SCAN+rVV10": 0.92, "HSE06-D3(BJ)": 1.11, "optB88-vdW": 1.22, "rev-vdW-DF2": 0.85, "ωB97M-V": 1.08}, "agreement": "The slab's 5 methods with dispersion agree on the sign, and span 0.37 eV, or 40% of r²SCAN+rVV10's value."}, {"quantity": "desorption energy of the by-product, which includes the surface's relaxation afterwards, with no barrier searched for", "eV": {"r²SCAN+rVV10": 1.17, "HSE06-D3(BJ)": 1.21, "optB88-vdW": 1.4, "rev-vdW-DF2": 1.06, "ωB97M-V": 1.21}, "agreement": "The slab's 5 methods with dispersion agree on the sign, and span 0.34 eV, or 29% of r²SCAN+rVV10's value."}], "notes": ["HSE06-D3(BJ)'s values are less sure, since the program warned of the surface before the step, the saddle, the path's end, the adsorbed complex and the surface after the step (dispersion reference change)."], "states": [{"state": "the path's start", "is": "a minimum", "energy_eV": -0.07, "lengths_Å": {"Si124–O166": 3.54, "H167–O97": 2.26, "O166–H167": 0.97, "Si124–O97": 1.67}}, {"state": "the saddle", "is": "a saddle", "energy_eV": 0.53, "lengths_Å": {"Si124–O166": 1.81, "H167–O97": 2.02, "O166–H167": 0.98, "Si124–O97": 2.14}, "angles_deg": {"H167–O166–Si124": 117, "O97–Si124–O166": 73, "O166–H167–O97": 99, "Si124–O97–H167": 71}, "imaginary_wavenumber_per_cm": 65, "bonded_neighbours_Å": {"O97": "W37 1.77, Si124 2.14", "Si124": "O141 1.62, O136 1.63, O166 1.81, O97 2.14, C127 1.87", "O166": "H167 0.98, H168 1.00, Si124 1.81", "H167": "O166 0.98"}, "bader_charges_e": {"O97": -1.07, "Si124": 3.23, "O166": -1.37, "H167": 0.66}, "gap_eV": {"r²SCAN+rVV10": 2.17, "HSE06-D3(BJ)": 3.16}, "dipole_e_Å": 1.21}, {"state": "the path's end", "is": "a minimum", "energy_eV": -0.25, "lengths_Å": {"Si124–O166": 1.67, "H167–O97": 1.01, "O166–H167": 1.58, "Si124–O97": 3.61}, "bonded_neighbours_Å": {"O97": "H167 1.01, W37 1.83", "Si124": "O141 1.63, O136 1.63, O166 1.67, C127 1.85", "O166": "H168 0.97, Si124 1.67", "H167": "O97 1.01"}, "bader_charges_e": {"O97": -1.13, "Si124": 3.23, "O166": -1.46, "H167": 0.68}, "gap_eV": {"r²SCAN+rVV10": 2.16, "HSE06-D3(BJ)": 3.23}, "dipole_e_Å": 1.15}, {"state": "the surface after the step", "is": "a minimum", "lengths_Å": {"H167–O97": 0.98}, "bonded_neighbours_Å": {"O97": "H167 0.98, W37 1.88", "H167": "O97 0.98"}, "bader_charges_e": {"O97": -1.11, "H167": 0.63}, "gap_eV": {"r²SCAN+rVV10": 2.61, "HSE06-D3(BJ)": 3.59}, "band_edges_from_the_vacuum_eV": {"r²SCAN+rVV10": {"highest_filled": -6.92, "lowest_empty": -4.3}, "HSE06-D3(BJ)": {"highest_filled": -7.67, "lowest_empty": -4.07}}, "dipole_e_Å": 1.22}, {"state": "the leaving gas", "is": "a molecule of SiC₅H₁₄O₃", "lengths_Å": {"Si124–O166": 1.64}, "bonded_neighbours_Å": {"Si124": "O141 1.63, O166 1.64, O136 1.64, C127 1.85", "O166": "H168 0.96, Si124 1.64"}, "bader_charges_e": {"Si124": 3.23, "O166": -1.43}, "homo_lumo_gap_eV": {"r²SCAN+rVV10": 6.64, "HSE06-D3(BJ)": 7.15}}], "vibrations_at_its_top": {"method": "r²SCAN+rVV10, harmonic, with imaginary wavenumbers written as negative", "moving_atoms": "C5H15O6Si", "zero_point_energy_less_the_reactants_eV": 0.11, "wavenumbers_per_cm": [3527, 3136, 3133, 3112, 3103, 3091, 3082, 3079, 3054, 3033, 3025, 3020, 3015, 3005, 2997, 1601, 1509, 1496, 1496, 1490, 1489, 1483, 1480, 1477, 1465, 1441, 1392, 1356, 1329, 1238, 1223, 1203, 1193, 1176, 1172, 1130, 1102, 1077, 1046, 1016, 930, 904, 895, 843, 836, 816, 797, 753, 705, 697, 666, 548, 543, 451, 427, 375, 334, 329, 321, 319, 312, 277, 271, 263, 257, 244, 220, 197, 181, 175, 150, 141, 123, 113, 97, 89, 81, 51, 45, 38, -60]}, "positions_Å": {"the saddle": "W37 6.79 1.78 14.45; O97 6.90 1.65 16.22; Si124 7.47 1.03 18.19; C125 9.40 1.94 21.88; C126 8.67 2.16 20.56; C127 8.39 0.85 19.81; H128 9.58 2.88 22.40; H129 8.82 1.30 22.55; H130 10.37 1.46 21.71; H131 7.73 2.68 20.74; H132 9.27 2.82 19.93; H133 9.33 0.32 19.65; H134 7.78 0.19 20.45; C135 6.07 -1.02 17.13; O136 7.28 -0.49 17.67; H137 6.30 -1.97 16.65; H138 5.34 -1.18 17.92; H139 5.63 -0.36 16.38; C140 4.92 2.14 18.10; O141 6.18 1.87 18.71; H142 4.16 2.08 18.88; H143 4.93 3.14 17.68; H144 4.68 1.43 17.31; O166 8.91 1.87 17.46; H167 8.79 2.25 16.57; H168 9.85 1.56 17.59", "the surface after the step": "W37 6.82 1.81 14.38; O97 7.07 1.78 16.24; H167 7.37 2.61 16.65"}}, {"sort": "the group's replacement by the co-reactant", "equation": "C₅H₁₃O₃Si* + H₂O → C₅H₁₄O₃Si + OH*", "reacting_bonds": {"where_the_path's_search_began": "at a W atom bonded to six O, for the first molecule that was tried", "bonds_to_form": ["H167–O56", "O166–W73"], "bonds_to_break": ["O166–H167"], "bonds_free_to_break_or_stay": ["O56–W73"]}, "outcome": "One saddle was found on the path.", "doubts": ["Some of these results are doubtful; see the notes after them."], "values": [{"quantity": "barrier, from the bound molecule to the highest saddle", "eV": {"r²SCAN+rVV10": 1.41, "HSE06-D3(BJ)": 1.54, "optB88-vdW": 1.4, "rev-vdW-DF2": 1.37, "ωB97M-V": 1.6}, "agreement": "The slab's 5 methods with dispersion span 0.23 eV, or 16% of r²SCAN+rVV10's value."}, {"quantity": "energy of the highest saddle, from the reactants apart", "eV": {"r²SCAN+rVV10": 1.04, "HSE06-D3(BJ)": 1.25, "optB88-vdW": 1.05, "rev-vdW-DF2": 1.08, "ωB97M-V": 1.28}, "agreement": "The slab's 5 methods with dispersion agree on the sign, and span 0.24 eV, or 23% of r²SCAN+rVV10's value."}, {"quantity": "reaction energy with all the products on the surface, from the reactants apart", "eV": {"r²SCAN+rVV10": -0.18, "HSE06-D3(BJ)": -0.12, "optB88-vdW": -0.14, "rev-vdW-DF2": -0.11, "ωB97M-V": -0.06}, "agreement": "The slab's 5 methods with dispersion agree on the sign, and span 0.12 eV, or 67% of r²SCAN+rVV10's value."}, {"quantity": "reaction energy with the by-product in the gas, from the reactants apart", "eV": {"r²SCAN+rVV10": 0.96, "HSE06-D3(BJ)": 0.86, "optB88-vdW": 1.22, "rev-vdW-DF2": 0.87, "ωB97M-V": 1.14}, "agreement": "The slab's 5 methods with dispersion agree on the sign, and span 0.36 eV, or 38% of r²SCAN+rVV10's value."}, {"quantity": "desorption energy of the by-product, which includes the surface's relaxation afterwards, with no barrier searched for", "eV": {"r²SCAN+rVV10": 1.13, "HSE06-D3(BJ)": 0.99, "optB88-vdW": 1.36, "rev-vdW-DF2": 0.98, "ωB97M-V": 1.2}, "agreement": "The slab's 5 methods with dispersion agree on the sign, and span 0.38 eV, or 34% of r²SCAN+rVV10's value."}], "notes": ["Where two minima follow each other on the path, the saddle between them wasn't located. They can differ in conformation or in bonding.", "HSE06-D3(BJ)'s values are less sure, since the program warned of the surface before the step, the saddle, the path's end, the adsorbed complex and the surface after the step (dispersion reference change)."], "states": [{"state": "the saddle", "is": "a saddle", "energy_eV": 1.04, "lengths_Å": {"H167–O56": 1.17, "O166–W73": 2.04, "O166–H167": 1.19, "O56–W73": 2.37}, "angles_deg": {"O166–H167–O56": 142, "W73–O56–H167": 71, "H167–O166–W73": 86, "O56–W73–O166": 60}, "imaginary_wavenumber_per_cm": 520, "bonded_neighbours_Å": {"O56": "H167 1.17, Si103 1.63, W73 2.37", "W73": "O38 1.77, O8 1.82, O79 1.95, O90 2.01, O166 2.04, O7 2.17, O56 2.37", "O166": "H168 0.99, H167 1.19, W73 2.04", "H167": "O56 1.17, O166 1.19"}, "bader_charges_e": {"O56": -1.48, "W73": 3.16, "O166": -1.22, "H167": 0.64}, "gap_eV": {"r²SCAN+rVV10": 2.13, "HSE06-D3(BJ)": 3.17}, "dipole_e_Å": 1.15}, {"state": "the path's end", "is": "a minimum", "energy_eV": -0.18, "lengths_Å": {"H167–O56": 0.98, "O166–W73": 1.93, "O166–H167": 1.7, "O56–W73": 3.76}, "bonded_neighbours_Å": {"O56": "H167 0.98, Si103 1.64", "W73": "O38 1.76, O8 1.86, O166 1.93, O90 1.93, O79 1.98, O7 2.02", "O166": "H168 0.98, W73 1.93", "H167": "O56 0.98"}, "bader_charges_e": {"O56": -1.48, "W73": 3.19, "O166": -1.18, "H167": 0.65}, "gap_eV": {"r²SCAN+rVV10": 2.06, "HSE06-D3(BJ)": 3.09}, "dipole_e_Å": 1.16}, {"state": "the surface after the step", "is": "a minimum", "lengths_Å": {"O166–W73": 1.87}, "bonded_neighbours_Å": {"W73": "O38 1.77, O8 1.86, O166 1.87, O7 1.95, O79 2.00, O90 2.02", "O166": "H168 0.98, W73 1.87"}, "bader_charges_e": {"W73": 3.19, "O166": -1.12}, "gap_eV": {"r²SCAN+rVV10": 2.06, "HSE06-D3(BJ)": 3.09}, "band_edges_from_the_vacuum_eV": {"r²SCAN+rVV10": {"highest_filled": -6.61, "lowest_empty": -4.55}, "HSE06-D3(BJ)": {"highest_filled": -7.42, "lowest_empty": -4.33}}, "dipole_e_Å": 1.03}], "notes_on_the_results": {"doubts": ["The path's start lies 0.67 eV above the adsorbed complex. No path up to it was converged, so a higher saddle may lie there."]}}], "rates": {"about": "Rates are by transition-state theory, from each named method's energies on r²SCAN+rVV10's structures, with a value for each temperature. The spread is the range of the methods' logarithms. rev-vdW-DF2 and optB88-vdW are close kin, so their agreement shows little. Gases are ideal, with their translation, rigid rotation, symmetry number and spin. Calculated vibrations are r²SCAN+rVV10's harmonic ones, of the whole molecule and of the surface's light atoms that it engages. A small imaginary one counts as real, and any under 50 cm⁻¹ is raised to that. Estimated vibrations come from a rule of ours, which turns a gas's rigid motions into soft vibrations and is fitted to calculated ones, so their prefactors are only typical ones. On 919 calculated states, most of them outside that fit, it misses the free energy's thermal part by 12% on average (about 13-fold in a rate at 280 °C), and by far more with bulky ligands, so it's shifted to match a like calculated state where there is one. Every site is taken to cover 0.2 nm², to match the calculated one, to ignore its neighbours and to trap each molecule that strikes it while it's empty. Desorption follows from that by detailed balance. “At once” marks a constant over kT/h, about 10¹³ s⁻¹, where this theory fails and no spread is given. A reaction's rate is how fast an unreacted site is converted for good, if that were its only reaction. A layer's group that leaves as a molecule counts as lost only once it's in the gas. The rate includes the wait for a molecule, so it can't exceed the collisions, and methods that all reach that limit may still differ on the barrier. Tunnelling, other conformers and a weakly bound molecule's free gliding are left out, so the spread isn't the whole error. These are single steps on an ideal face, and not rates of growth.", "celsius": [150, 250, 350, 450], "gas_pressure_Pa": 10, "log10_collisions_with_a_site_per_second": [4.8, 4.7, 4.7, 4.7], "the_whole_molecule": {"vibrations": "calculated", "entropy_of_adsorption_J_per_mol_K_at_250_C_and_1_bar": -121, "desorption": {"log10_prefactor_per_second_at_250_C": 14.9, "arrhenius_activation_energy_eV_at_250_C": {"r²SCAN+rVV10": 0.26, "optB88-vdW": 0.23, "ωB97M-V": 0.2}, "log10_rate_constant_per_second": {"r²SCAN+rVV10": [11.8, 12.4, 12.8, 13.0], "rev-vdW-DF2": [12.7, "at once", "at once", "at once"], "optB88-vdW": [12.0, 12.6, 12.9, 13.2], "HSE06-D3(BJ)": [12.7, "at once", "at once", "at once"], "ωB97M-V": [12.4, 12.9, "at once", "at once"], "spread": [0.9, null, null, null]}}, "log10_share_of_sites_taken_if_it_did_not_react": {"r²SCAN+rVV10": [-7.0, -7.6, -8.1, -8.3], "rev-vdW-DF2": [-7.9, -8.4, -8.7, -8.9], "optB88-vdW": [-7.3, -7.9, -8.2, -8.5], "HSE06-D3(BJ)": [-7.9, -8.4, -8.7, -8.9], "ωB97M-V": [-7.6, -8.2, -8.5, -8.7], "spread": [0.9, 0.8, 0.6, 0.6]}}, "reactions": [{"equation": "C₅H₁₃O₂Si* + H₂O → C₅H₁₄O₃Si + H*", "vibrations": "calculated", "over_its_transition_state_from_the_bound_molecule": {"log10_prefactor_per_second_at_250_C": 10.6, "arrhenius_activation_energy_eV_at_250_C": {"r²SCAN+rVV10": 0.88, "rev-vdW-DF2": 0.91, "optB88-vdW": 0.97, "HSE06-D3(BJ)": 1.04, "ωB97M-V": 0.94}, "log10_rate_constant_per_second": {"r²SCAN+rVV10": [0.0, 2.1, 3.4, 4.4], "rev-vdW-DF2": [-0.3, 1.8, 3.2, 4.2], "optB88-vdW": [-1.0, 1.2, 2.7, 3.8], "HSE06-D3(BJ)": [-1.8, 0.6, 2.2, 3.3], "ωB97M-V": [-0.7, 1.5, 2.9, 4.0], "spread": [1.8, 1.5, 1.2, 1.1]}}, "log10_reverse_rate_constant_per_second": {"r²SCAN+rVV10": [1.3, 3.2, 4.4, 5.3], "rev-vdW-DF2": [0.6, 2.6, 3.9, 4.9], "optB88-vdW": [0.9, 2.8, 4.2, 5.1], "HSE06-D3(BJ)": [0.4, 2.4, 3.8, 4.8], "ωB97M-V": [1.3, 3.2, 4.4, 5.3], "spread": [0.9, 0.8, 0.6, 0.5]}, "desorption_of_its_by_product": {"log10_prefactor_per_second_at_250_C": 19.4, "arrhenius_activation_energy_eV_at_250_C": {"r²SCAN+rVV10": 1.07, "rev-vdW-DF2": 0.96, "optB88-vdW": 1.3, "HSE06-D3(BJ)": 1.11, "ωB97M-V": 1.12}, "log10_rate_constant_per_second": {"r²SCAN+rVV10": [6.6, 9.1, 10.8, 11.9], "rev-vdW-DF2": [8.0, 10.2, 11.7, 12.7], "optB88-vdW": [3.9, 6.9, 8.9, 10.3], "HSE06-D3(BJ)": [6.2, 8.7, 10.4, 11.7], "ωB97M-V": [6.1, 8.7, 10.4, 11.6], "spread": [4.1, 3.3, 2.8, 2.4]}}, "log10_chance_that_a_colliding_molecule_reacts_before_it_leaves": {"r²SCAN+rVV10": [-11.7, -10.3, -9.3, -8.6], "rev-vdW-DF2": [-13.0, -11.3, -10.2, -9.3], "optB88-vdW": [-13.0, -11.3, -10.2, -9.4], "HSE06-D3(BJ)": [-14.4, -12.5, -11.2, -10.2], "ωB97M-V": [-13.1, -11.4, -10.3, -9.4], "spread": [2.7, 2.2, 1.9, 1.6]}, "log10_rate_per_site_per_second_if_it_were_the_only_reaction": {"r²SCAN+rVV10": [-6.9, -5.6, -4.6, -3.9], "rev-vdW-DF2": [-8.2, -6.6, -5.5, -4.7], "optB88-vdW": [-8.2, -6.6, -5.5, -4.7], "HSE06-D3(BJ)": [-9.7, -7.8, -6.5, -5.5], "ωB97M-V": [-8.3, -6.7, -5.6, -4.7], "spread": [2.8, 2.2, 1.9, 1.6]}}, {"equation": "C₅H₁₃O₃Si* + H₂O → C₅H₁₄O₃Si + OH*", "vibrations": "calculated and estimated", "over_its_transition_state_from_the_bound_molecule": {"log10_prefactor_per_second_at_250_C": 10.6, "log10_rate_constant_per_second": {"r²SCAN+rVV10": [-5.3, -2.3, -0.2, 1.3], "rev-vdW-DF2": [-4.9, -1.9, 0.1, 1.5], "optB88-vdW": [-5.1, -2.1, -0.1, 1.4], "HSE06-D3(BJ)": [-6.9, -3.6, -1.3, 0.3], "ωB97M-V": [-7.5, -4.1, -1.7, 0.0], "spread": [2.6, 2.2, 1.8, 1.5]}}, "log10_rate_per_site_per_second_if_it_were_the_only_reaction": {"r²SCAN+rVV10": [-12.3, -9.9, -8.3, -7.1], "rev-vdW-DF2": [-12.8, -10.3, -8.6, -7.3], "optB88-vdW": [-12.4, -10.0, -8.3, -7.1], "HSE06-D3(BJ)": [-14.8, -11.9, -10.0, -8.5], "ωB97M-V": [-15.1, -12.2, -10.2, -8.7], "spread": [2.8, 2.3, 1.9, 1.6]}}]}, "notes_on_the_results": {"doubts": ["The layer is crowded, in that its weakest molecule gains 0.3 eV less than a lone one in r²SCAN+rVV10. Any one molecule's loss can relieve that, so a fast loss may only thin the layer.", "D3's coefficients for W switch near these structures, by a step of about 0.13 eV for each such atom, so HSE06-D3(BJ)'s values are less sure."]}, "run_times": ["r²SCAN+rVV10 relaxation, with the learned potential PET-MAD choosing the steps, 9 runs (145 to 168 atoms): 218 to 1,888 s each on 16 vCPUs (AMD EPYC, Intel Xeon).", "r²SCAN+rVV10 single point, with a search for lower electronic states, 17 runs (145 to 168 atoms): 123 to 492 s each on 16 vCPUs (AMD EPYC, Intel Xeon).", "r²SCAN+rVV10 relaxation of a molecule in the DFT code, with the learned potential PET-MAD choosing the steps, 3 runs (3 to 23 atoms): 14 to 57 s each on 8 vCPUs (AMD EPYC).", "r²SCAN+rVV10 single point of a molecule in the DFT code, with a search for lower electronic states, 3 runs (3 to 23 atoms): 15 to 64 s each on 8 vCPUs (AMD EPYC).", "search for the step's paths with the learned potential PET-MAD and D3(BJ), 2 runs (168 atoms): 6,367 to 7,017 s each on 32 vCPUs (AMD EPYC).", "r²SCAN+rVV10 search for saddles and their ends in the DFT code, with the learned potential PET-MAD choosing the steps, 2 runs (168 atoms): 2,865 to 3,698 s each on 16 vCPUs (AMD EPYC, Intel Xeon).", "anneals by molecular dynamics, and relaxations with a learned potential, and not DFT, 2 runs (145 atoms): 66 to 75 s each on one shared H100.", "rev-vdW-DF2 single point of a molecule in the DFT code, with a search for lower electronic states, 3 runs (3 to 23 atoms): 9 to 108 s each on 8 vCPUs (AMD EPYC, Intel Xeon).", "optB88-vdW single point of a molecule in the DFT code, with a search for lower electronic states, 3 runs (3 to 23 atoms): 16 to 107 s each on 8 vCPUs (AMD EPYC, Intel Xeon).", "HSE06-D3(BJ) single point of a molecule in the DFT code, with a search for lower electronic states (3 atoms): 10 s on 8 vCPUs (AMD EPYC).", "ωB97M-V single point of a molecule in the DFT code, with a search for lower electronic states (3 atoms): 44 s on 8 vCPUs (AMD EPYC).", "HSE06-D3(BJ) single point of a molecule in the DFT code, with a search for lower electronic states, 2 runs (23 atoms): 55 to 90 s each on 16 vCPUs (Intel Xeon).", "ωB97M-V single point of a molecule in the DFT code, with a search for lower electronic states, 2 runs (23 atoms): 87 to 165 s each on 16 vCPUs (AMD EPYC, Intel Xeon).", "rev-vdW-DF2 single point, with a search for lower electronic states (165 atoms): 59 s on 16 vCPUs (AMD EPYC).", "optB88-vdW single point, with a search for lower electronic states (165 atoms): 92 s on 16 vCPUs (AMD EPYC).", "HSE06-D3(BJ) single point, with a search for lower electronic states (165 atoms): 1,034 s on 16 vCPUs (Intel Xeon).", "ωB97M-V single point, with a search for lower electronic states (165 atoms): 2,256 s on 16 vCPUs (AMD EPYC).", "rev-vdW-DF2 single points on 4 structures in the DFT code, with a search for lower electronic states, 2 runs (168 atoms): 247 to 805 s each on 16 vCPUs (AMD EPYC, Intel Xeon).", "optB88-vdW single points on 4 structures in the DFT code, with a search for lower electronic states, 2 runs (168 atoms): 552 to 609 s each on 16 vCPUs (Intel Xeon).", "HSE06-D3(BJ) single points on 4 structures in the DFT code, with a search for lower electronic states, 2 runs (168 atoms): 2,839 to 3,248 s each on 16 vCPUs (Intel Xeon).", "a run of the DFT code that needed more memory, 2 runs (168 atoms): 3,655 to 3,801 s each on 16 vCPUs (AMD EPYC, Intel Xeon).", "ωB97M-V single points on 4 structures in the DFT code, with a search for lower electronic states, 2 runs (168 atoms): 6,641 to 14,322 s each on 32 vCPUs (AMD EPYC, Intel Xeon).", "r²SCAN+rVV10 force constants by finite differences in the DFT code, 13 runs (145 to 168 atoms): 307 to 5,436 s each on 16 vCPUs (AMD EPYC, Intel Xeon).", "r²SCAN+rVV10 force constants by finite differences in the DFT code, 2 runs (3 to 23 atoms): 57 to 2,378 s each on 8 vCPUs (AMD EPYC, Intel Xeon)."]}